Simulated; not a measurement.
{"formula": "CaFe(SO4)2", "space_group": "C2/m", "property": "refractive index and optical absorption", "method": {"name": "r²SCAN+U by independent particles, moved to HSE06's gap, without excitons, local fields, phonons or spin–orbit coupling", "program": "dft", "known_error": "We have no test on magnets, and in our tests on 54 other crystals with direct gaps over 1.2 eV, it missed the refractive index measured below the gap by 3% on average."}, "notes": ["In a magnet one shift for all transitions is crude, and those within an ion's own shell, which colour many such crystals, are missing.", "The onsets share the error of HSE06's gap. In our tests on 44 magnetic insulators of 3d metals, HSE06 missed the measured gap, mostly an edge of absorption, by 0.7 eV on average, and was usually too wide.", "The remaining notes are on the crystal's structure and ground state.", "In our tests on oxides, the gap in r²SCAN with a U missed measured ones by 0.5 eV on average, and was about as often too wide as too narrow.", "r²SCAN+U can choose the wrong magnetic order, or give one to a crystal that really has none.", "With a U, an order of the d orbitals can distort a crystal far more than it really does."], "caution": "Some of these results are doubtful; see the notes after them.", "values": {"refractive_index_at_long_wavelengths": 1.65, "electronic_permittivity": 2.73, "refractive_index_at_589_nm": 1.67, "refractive_index_at_589_nm_by_polarisation": {"at 4° from b": 1.66, "at 10° from a": 1.66, "nearly perpendicular to the ab plane": 1.68}, "birefringence_at_long_wavelengths": 0.023, "birefringence_at_589_nm": 0.024, "abbe_number": 61, "onset_of_direct_absorption_at_1_per_μm_eV": 4.32, "onset_above_band_gap_eV": 0.27, "onset_of_direct_absorption_at_10_per_μm_eV": 6.2, "direct_absorption_at_589_nm_per_μm": 0, "efficiency_of_an_ideal_solar_cell_0.5_μm_thick_by_direct_absorption_percent": 0.0}, "structure": {"cell": {"a": 8.845, "b": 5.166, "c": 6.678, "beta": 91.41}, "sites": [["Ca", "2a", 0, 0, 0], ["Fe", "2c", 0, 0, 0.5], ["S", "4i", 0.3358, 0, 0.217], ["O", "4i", 0.18, 0, 0.2916], ["O", "4i", 0.3303, 0, 0.9977], ["O", "8j", 0.082, 0.2657, 0.7123]], "relaxed_in": "r²SCAN+U (U = 2.5 eV on Fe)", "starting_structure": "a calculated one from the Alexandria database"}, "ground_state": {"method": "r²SCAN+U", "program": "dft", "energy_above_hull_meV_per_atom": 59, "magnetic_order": "antiferromagnetic"}, "notes_on_the_results": {"notes": ["Every transition is moved up by 0.76 eV, which makes the least direct gap 4.05 eV, as in HSE06. That is also its band gap.", "The transition across r²SCAN+U's least direct gap is forbidden or nearly so: its Kane energy 2|p|²/m is under 0.01 eV. No transition at that point up to 3.0 eV higher has a mean Kane energy of 1 eV.", "Some polarisation reaches 1 per μm at 4.28 eV, but from 4.38 to 5.63 eV none does, and only at 5.82 eV do they all. The first polarisation lies at 25° from a and the last at 21° from a, 38° apart. In between, the strongest absorption falls back to 0.00 per μm, at 4.52 eV.", "Up to 11 eV, the mean ε₂, smoothed by 0.1 eV, has a peak of 0.64 at 6.3 eV.", "A weaker band lies below the main absorption, and the onset at 1 per μm may be either's.", "The remaining notes are on the crystal's structure and ground state.", "The crystal's relaxation began in space group P-3m1 with 12 atoms in the primitive cell, and didn't keep that symmetry."]}, "run_times": {"this_property": ["HSE06 single point with band energies (24 atoms, 24 k-points, bands at 4 k-points, spin-polarised): 63 s on 16 vCPUs (AMD EPYC).", "r²SCAN+U single point with independent-particle optics (24 atoms, 144 k-points, 174 bands, k·p interpolation between the k-points, spin-polarised): 87 s on 16 vCPUs (AMD EPYC).", "r²SCAN+U single point with independent-particle optics (24 atoms, 144 k-points, 1 k-point for the optics, 57 empty bands, spin-polarised): 78 s on 16 vCPUs (AMD EPYC).", "Together these used 61 vCPU-minutes."]}}